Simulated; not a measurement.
{"formula": "TlCaInSe3", "space_group": "Cmcm", "property": "orbital make-up of the electronic states", "method": {"name": "r²SCAN+rVV10, with Löwdin's projections of the states", "program": "our DFT code", "known_error": "In our tests on 61 crystals, our DFT code and VASP agreed within 0.05 eV on a centre and 1 point on a share nine times in ten, but another choice of orbitals often changes a share by 10 to 60% of itself, and typically moves a centre by 0.1 eV, or by 0.3 for an early metal's d and 0.7 for a metal's p."}, "notes": ["Our DFT code projects the states on free atoms' orbitals, made orthogonal by Löwdin's method, and our own script averages over energy, so counts and shares are approximate.", "A shell's centre is the mean energy of the middle 80% of its filled states, over all its element's atoms, and its marks are the means around their 10% and 90% points. Its count includes its share of the bonds, so a formally empty shell has one too.", "Energies are from the valence-band top, and states are counted down to −17 eV. A shell may have gaps between its marks, so its centre is a mean and needn't be a level. Weight in a distant band can pull a mark far out, and the centre too.", "The shares of the highest filled and the lowest empty state are means over any states that are degenerate with them. Those within 0.3 eV can differ, since a flatter band nearby can outweigh that state.", "The rest of the states lies in shells that aren't named, such as most elements' outer s, or in no orbital, as between the atoms. Most metals' empty p shells aren't projected on, so their neighbours' counts and shares take in part of that weight.", "The empty d shell of Ca is projected on for the shares, and not for the counts.", "The d shell of Ca is wide enough to take in part of the neighbours' states, so its weight in the filled states can be too high.", "These states are calculated without spin–orbit coupling, which would split In 5p, Se 4p and Tl 6p.", "The remaining notes are on the crystal's structure and ground state.", "The gap in r²SCAN+rVV10 is typically 20 to 30% too narrow, by our tests."], "structure": {"cell": {"a": 4.229, "b": 14.478, "c": 11.388}, "sites": [["Tl", "4c", 0, 0.2491, 0.25], ["Ca", "4a", 0, 0, 0], ["In", "4c", 0, 0.5405, 0.25], ["Se", "4c", 0, 0.928, 0.25], ["Se", "8f", 0, 0.3647, 0.5626]], "relaxed_in": "r²SCAN+rVV10", "starting_structure": "a calculated one from the Alexandria database"}, "values": {"filled_shells": {"Tl 6s": {"electrons_per_atom": 1.9, "centre_eV": -4.27, "lower_mark_eV": -5.6, "upper_mark_eV": -0.9}, "Tl 6p": {"electrons_per_atom": 0.9, "centre_eV": null, "lower_mark_eV": null, "upper_mark_eV": -1.0}, "In 5s": {"electrons_per_atom": 1.0, "centre_eV": -6.12, "lower_mark_eV": -12.5, "upper_mark_eV": -4.2}, "In 5p": {"electrons_per_atom": 1.8, "centre_eV": null, "lower_mark_eV": null, "upper_mark_eV": -1.8}, "Se 4p": {"electrons_per_atom": 4.8, "centre_eV": -1.77, "lower_mark_eV": -4.2, "upper_mark_eV": -0.6}}, "shares_within_0.3_eV_of_the_valence_band_top_percent": {"Se 4p": 81, "Tl 6s": 12, "Ca 3d": 2, "Tl 6p": 1, "In 5p": 1, "the rest": 2}, "shares_within_0.3_eV_of_the_conduction_band_bottom_percent": {"In 5s": 26, "Se 4p": 25, "Tl 6p": 20, "In 5p": 11, "Tl 6s": 2, "Ca 3d": 1, "the rest": 14}, "shares_of_the_highest_filled_state_percent": {"Se 4p": 83, "Tl 6s": 12, "In 5p": 1, "Tl 6p": 1, "the rest": 2}, "shares_of_the_lowest_empty_state_percent": {"In 5s": 24, "Se 4p": 22, "Tl 6p": 21, "In 5p": 14, "Tl 6s": 2, "Ca 3d": 1, "the rest": 17}}, "ground_state": {"method": "r²SCAN+rVV10", "program": "our DFT code", "energy_above_hull_meV_per_atom": 74, "magnetic_order": "none"}, "notes_on_the_results": {"notes": ["Part of Tl 6p lies far down, among the s bands, which pull its lower mark down to −12.2 eV, and can pull its centre too, which comes out at −3.81 eV, so neither is given as a value.", "Part of In 5p lies far down, among the s bands, which pull its lower mark down to −12.2 eV, and can pull its centre too, which comes out at −5.13 eV, so neither is given as a value."]}, "run_times": {"this_property": ["Our DFT code, r²SCAN+rVV10 single point with density of states, 2 runs (12 atoms, 108 k-points, 980-point k-mesh for the density of states): 50 to 75 s each on 16 vCPUs (Intel Xeon).", "Of these, the runs added for the analysis of the shells (methods run: r²SCAN+rVV10) used 13 vCPU-minutes.", "Of these, the runs added for the analysis of the band edges (methods run: r²SCAN+rVV10) used 20 vCPU-minutes.", "A calculation may also rest on runs that weren't added for it."]}}